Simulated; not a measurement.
{"formula": "Eu", "space_group": "P6_3/mmc", "property": "electric field gradients and quadrupole couplings", "method": {"name": "r²SCAN", "program": "dft", "known_error": "In our tests on 74 crystals, none a known magnet or with a U, 83 quadrupole couplings lay typically 10% from the measured ones, but small ones can be far off, and in four salts with nearly degenerate d orbitals Fe's Mössbauer splittings were mostly 1.6 to 3 times too large."}, "notes": ["The gradients are for atoms at rest. Vzz is the tensor's principal value of largest size. A coupling is the size of eQVzz/h, for the isotope's tabulated quadrupole moment Q (Stone, IAEA, INDC(NDS)-0833, 2021).", "Spin–orbit coupling is left out, which can move the gradients at and beside Eu. In our tests it moved some heavy elements' by next to nothing, and Bi's in Bi₂Se₃ by over half.", "We haven't compared a gradient at Eu with measurement, so the known error doesn't cover it.", "The gradients are those of the magnetic state, whose order, uneven filling of the orbitals or slight distortion can give a site a gradient or an asymmetry that the structure's symmetry forbids. Where it makes a site's atoms differ, the largest is given. An NQR line leaves out the hyperfine field of that order, which would split it.", "The remaining notes are on the crystal's structure and ground state.", "r²SCAN puts Eu's filled 4f levels too high, which narrows the gap of a compound of divalent Eu or closes it, and its volume can be 5% too small.", "r²SCAN can choose the wrong magnetic order in a metal."], "caution": "The crystal's structure or ground state is in some doubt; see the notes after the results.", "structure": {"cell": {"a": 3.943, "c": 6.345}, "sites": [["Eu", "2c", "1/3", "2/3", 0.25]], "relaxed_in": "r²SCAN", "starting_structure": "a calculated one from the Materials Project"}, "values": {"sites": {"Eu": {"Vzz_1e21_V_per_m2": 1.88, "asymmetry": 0.02, "Vzz_axis": "along c", "isotope": "151Eu", "quadrupole_coupling_size_MHz": 41.1, "highest_NQR_line_MHz": 12.3}}}, "ground_state": {"method": "r²SCAN", "program": "dft", "energy_above_hull_meV_per_atom": 7, "magnetic_order": "antiferromagnetic"}, "notes_on_the_results": {"notes": ["The remaining notes are on the crystal's structure and ground state.", "The crystal's relaxation began in space group Cmcm with 2 atoms in the primitive cell, and ended within 0.03 Å of the higher symmetry of space group P6_3/mmc.", "In its magnetic order, a distortion shifts atoms by up to 0.08 Å, which is averaged out in the structure that is given.", "r²SCAN puts another form of this element lower, and its energy above the hull is measured from that."]}, "run_times": {"this_property": ["r²SCAN single point with electric field gradients, 2 runs (4 atoms, spin-polarised): 84 s (2,304 k-points) and 2.9 min (6,272 k-points) on 16 vCPUs (AMD EPYC)."]}}